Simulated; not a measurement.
{"formula": "Sr2CuO3", "space_group": "Immm", "property": "core-level binding energy in X-ray photoemission", "of": {"line": "O 1s"}, "method": {"name": "HSE06 without the valence electrons' spin–orbit coupling, with a core electron taken out of one atom in a supercell of 72 atoms, and the valence electrons relaxed (ΔSCF)", "program": "dft", "known_error": "In our tests without moments, this calculation in HSE06 missed 25 measured lines of B to Ti by 0.45 eV on average, mostly on the low side."}, "notes": ["The spins were started in the crystal's antiferromagnetic order.", "Counted from the valence band's top, an energy tells as much of that top as of the atom's charge, and a spectrum that is counted from the Fermi level would lie higher.", "The sites of O are numbered as the structure lists them, and a value without a site is the mean over its atoms.", "The energies are the calculation's own, with no measured line to set their scale. In the supercell, the DFT code's search for a lower state of the electrons was off. Satellites, vibrations and surfaces are left out.", "The remaining notes are on the crystal's structure and ground state.", "r²SCAN can choose the wrong magnetic order, or give one to a crystal that really has none."], "caution": "The crystal's structure or ground state is in some doubt; see the notes after the results.", "values": {"binding_energy_from_the_valence_band_top_eV": 526.69, "binding_energy_from_the_valence_band_top_by_site_eV": {"O1": 526.97, "O2": 526.55}, "counted_from": "the valence band's top"}, "structure": {"cell": {"a": 3.51, "b": 3.915, "c": 12.64}, "sites": [["Sr", "4i", 0, 0, 0.3528], ["Cu", "2a", 0, 0, 0], ["O", "2d", 0.5, 0, 0.5], ["O", "4i", 0, 0, 0.1544]], "relaxed_in": "r²SCAN", "starting_structure": "a measured one from the Crystallography Open Database"}, "ground_state": {"method": "r²SCAN", "program": "dft", "energy_above_hull_meV_per_atom": 0, "magnetic_order": "antiferromagnetic"}, "notes_on_the_results": {"notes": ["The same calculation in plain r²SCAN gives a mean of 528.47 eV. Part of that difference is the core's own, and alike in all of the element's crystals.", "The hole leaves the supercell charged. The DFT code adds 0.34 eV for its periodic images, with the electrons' permittivity of 3.9 to 10.6 that it gives in PBEsol+U.", "The remaining notes are on the crystal's structure and ground state.", "Without a U, the gap in r²SCAN of a compound with moments on an open d shell can be several times too narrow."]}, "run_times": {"this_property": ["HSE06 single point (12 atoms, 48 k-points, spin-polarised): 30 s on 16 vCPUs (AMD EPYC).", "PBEsol+U DFPT permittivity and Born charges with their ground state (12 atoms, 200 k-points, 800-point k-mesh for the field's response in a reduced basis, 1,120-point k-mesh for the sum of the electric susceptibility, spin-polarised): 6.5 min on 16 vCPUs (AMD EPYC).", "pydefect, image-charge correction: 1 s on 4 vCPUs (AMD EPYC).", "HSE06 ΔSCF core-level binding energy from a ground state and a core-hole run, 2 runs (72 atoms, 8 k-points, spin-polarised): 77 to 84 min each on 32 vCPUs (AMD EPYC).", "r²SCAN single point (12 atoms, 48 k-points, spin-polarised): 9 s on 4 vCPUs (AMD EPYC).", "r²SCAN ΔSCF core-level binding energy from a ground state and a core-hole run, 2 runs (72 atoms, 8 k-points, spin-polarised): 3.9 to 6.3 min each on 16 vCPUs.", "Together these used 90 vCPU-hours."]}}